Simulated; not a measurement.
{"formula": "KCaF3", "space_group": "Pnma", "property": "point defect", "of": {"defect": "Na on Ca's site"}, "method": {"name": "r²SCAN supercell at one k-point, searched from several starting structures in PBEsol, corrected for its size, and set against HSE06's band edges", "program": "VASP 6.6.1, with our DFT code for the band edges and the permittivity, and pydefect 0.10.1 for the correction", "known_error": "Twenty-four acceptors' levels were 0.26 eV from measured ones on average, and mostly too deep; formation energies were 0.5 eV off for Schottky and Frenkel pairs, nearly all in halides, and a like calculation of neutral oxygen vacancies was 0.8 eV off."}, "notes": ["Charges from +1 to −1 were calculated, in a supercell of 80 atoms whose images lie 12.2 Å apart. There, at one mean-value k-point, away from Γ, VASP relaxed nine defect structures with PBEsol, and then, with r²SCAN, the best at each charge that the defect held. A relaxation stops, often at its first step in the second functional, once it is predicted to gain under 4 meV more in the first or 8 meV in the second, and that gain is counted. One that runs out of steps may have up to 50 meV left. The size correction (after Kumagai and Oba) uses a static permittivity of 7.2 to 10.0 by axis.", "Only the nearest neighbours are listed, so longer bonds may be left out.", "The remaining notes are on the crystal's structure and ground state.", "The gap of a halide in r²SCAN is typically 25 to 35% too narrow, by our tests."], "caution": "Some of these results are doubtful; see the notes after them.", "values": {"stable_charges": null, "transition_levels": null, "formation_energy_with_fermi_level_at_valence_band_top_eV": null, "formation_energy_with_fermi_level_in_mid_gap_eV": null}, "structure": {"cell": {"a": 6.227, "b": 8.697, "c": 6.113}, "sites": [["K", "4c", 0.0422, 0.25, 0.4891], ["Ca", "4a", 0, 0, 0], ["F", "4c", 0.4719, 0.25, 0.5831], ["F", "8d", 0.2096, 0.5443, 0.708]], "relaxed_in": "r²SCAN", "starting_structure": "a calculated one from the Materials Project"}, "ground_state": {"method": "r²SCAN", "program": "our DFT code", "energy_above_hull_meV_per_atom": 1, "magnetic_order": "none"}, "notes_on_the_results": {"notes": ["The band edges are HSE06's, by our DFT code, 9.0 eV apart. Aligned by the mean electrostatic potential, HSE06's valence-band top lies 1.04 eV below r²SCAN's, and its conduction-band bottom 0.26 eV above r²SCAN's, whose gap is 7.66 eV with the supercell's settings. Unless it is said below, a deep level stays put while those edges move, so its depth changes by that edge's shift.", "The defect's levels aren't settled, since at a charge of +1 a run didn't finish or didn't settle.", "The study goes on without counting those runs of the defect, so none of the numbers below is settled. As the Fermi level rises through the gap, the defect's charge goes from 0 to −1. (0/−1) lies 2.88 eV above the valence-band top and 6.09 eV below the conduction-band bottom: its hole traps itself on a pair of F that were 3.17 Å apart. That comes from the closed shell's own orbital, counted from the band edge, which avoids the self-interaction that spreads such a carrier. This level moves with that edge, so HSE06's shift is no part of its depth. A missing state could only deepen the acceptor level.", "At a charge of −1, it has 6 F at 2.25 to 2.28 Å, where Ca had 6 F at 2.24 Å. At a charge of 0 the defect has the trapped hole. It is shared by two F, which close from 3.17 to 2.03 Å and hold 48% of its orbital each.", "Formation energy, not settled: −1.25 eV with the Fermi level in mid-gap (0.36 eV at the valence-band top and −5.73 eV at the conduction-band bottom), under the conditions of growth that favour the defect most, with chemical potentials, counted from the elements at 0 K, of −4.81 eV for Na and −10.55 eV for Ca, in equilibrium with F₂ gas at 1000 K and 1 bar, solid CaF₂ from the Materials Project and solid NaF from the Materials Project. Where the energy is below zero, the defect would form until it had moved the Fermi level. These energies put the crystal 1 meV per atom above its competing phases of other formulas, which is within the functional's error, so it is taken as level with them, which narrows the chemical potentials' range or fixes them.", "At a charge of 0 the defect can capture an electron from the conduction-band bottom, which frees 6.09 eV. Its luminescence isn't settled, since its levels aren't, so these numbers are only for information. The atoms then move, by 6.4 amu^½ Å in mass-weighted distance, and give 2.89 eV to phonons, so the emission peaks at 3.20 eV. Of that relaxation, 0.64 eV is the correction for the cell's size, mostly for the ions' polarisation beyond it. The motion and its forces are only those within the cell. By the forces that set off that motion, the phonons' mean energy is 49 meV, and so the Huang–Rhys factor is 59. That makes the band 0.89 eV wide at half its height in the cold, and 1.03 eV at 300 K. The two states' parabolas cross 0.89 eV up, which is the classical barrier to capture without light. Any error in HSE06's gap passes into these energies.", "At a charge of +1 at least one starting structure didn't settle, or rearranged the whole cell, and is left out.", "The remaining notes are on the crystal's structure and ground state.", "Learned potentials relaxed some other structures of this formula and put them higher, and DFT didn't calculate them, so one may still be lower."]}, "run_times": {"this_property": ["Our DFT code, r²SCAN single point (20 atoms, 36 k-points): 8 s on 4 vCPUs (AMD EPYC).", "Our DFT code, HSE06 single point with band energies (20 atoms, 3×3×3 k-mesh, bands at 2 k-points): 80 s on 16 vCPUs (AMD EPYC).", "Our DFT code, r²SCAN single point with band energies (20 atoms, 64 k-points, bands at 4 k-points): 18 s on 4 vCPUs (AMD EPYC).", "Our DFT code, r²SCAN DFPT Γ-point phonons, permittivity and Born charges with their ground state (20 atoms, 36 k-points, further k-points of its own for the field's response): 34 s on 16 vCPUs (AMD EPYC).", "pydefect, finite-size charge corrections, 16 runs: 2 to 3 s each on 4 vCPUs, summing to 35 s.", "Its runs, timed or not, include those on the perfect crystal, and any on an element, but not those behind its hull of competing phases."]}}